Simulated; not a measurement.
{"formula": "Sr2CaGeN", "space_group": "P4/mmm", "property": "a calculation that gave no result", "of": {"calculation": "the spins' linear response", "settings": {"transition": "Curie", "functional": "r2SCAN"}}, "method": {"name": "the spins' linear response, for the crystal as relaxed in r²SCAN+rVV10", "program": "dft"}, "caution": "The crystal's structure or ground state is in some doubt; see the notes after the results.", "structure": {"cell": {"a": 5.172, "c": 4.724}, "sites": [["Sr", "2e", 0, 0.5, 0.5], ["Ca", "1a", 0, 0, 0], ["Ge", "1c", 0.5, 0.5, 0], ["N", "1b", 0, 0, 0.5]], "relaxed_in": "r²SCAN+rVV10", "starting_structure": "a calculated one from the Alexandria database"}, "ground_state": {"method": "r²SCAN+rVV10", "program": "dft", "energy_above_hull_meV_per_atom": 64, "magnetic_order": "ferromagnetic", "kind_of_order_is_decided_in_this_method": false}, "notes_on_the_results": {"notes": ["The calculation in r²SCAN gave no ordering temperature. On the response's finer mesh some of its spins lose over half of their moment, which makes it another magnetic state, so there are no values.", "The remaining notes are on the crystal's structure and ground state.", "The magnetic order is undecided, since a rougher run with opposed spins, which are slight within the atomic spheres, ended near or below parallel spins and wasn't followed up. DFT often gives a metal weak moments that the real one lacks, so this one's may not be real."]}, "run_times": {"this_calculation": ["r²SCAN single point (5 atoms, 108 k-points, spin-polarised, light settings): 10 s on 4 vCPUs (Intel Xeon).", "r²SCAN single point with exchange couplings (5 atoms, 686 k-points, spin-polarised): 3.2 min on 16 vCPUs (Intel Xeon).", "Together these used 51 vCPU-minutes."]}}